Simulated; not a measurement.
{"formula": "CaLaAuSn", "space_group": "F-43m", "property": "Mössbauer parameters", "of": {"nucleus": "197Au"}, "method": {"name": "r²SCAN", "program": "dft", "known_error": "In our tests on ten salts, and no alloy, its splittings missed the measured ones by 0.4 mm/s on average, and by as much where they were small."}, "notes": ["The parameters are for atoms at rest. They are calculated with harder PAW data than usual. Velocities are for the γ ray of 77.3 keV.", "The line was fitted to shifts from −1.47 to +2.45 mm/s, so one outside that range may be further off.", "The values leave out spin–orbit coupling."], "caution": "The crystal's structure or ground state is in some doubt; see the notes after the results.", "values": {"sites": {"Au": {"isomer_shift_mm_per_s": null, "quadrupole_splitting_mm_per_s": 0}}}, "structure": {"cell": {"a": 7.637}, "sites": [["Ca", "4a", 0, 0, 0], ["La", "4b", 0.5, 0.5, 0.5], ["Au", "4c", 0.25, 0.25, 0.25], ["Sn", "4d", 0.75, 0.75, 0.75]], "relaxed_in": "r²SCAN", "starting_structure": "a calculated one from the Alexandria database"}, "ground_state": {"method": "r²SCAN", "program": "dft", "energy_above_hull_meV_per_atom": 37, "magnetic_order": "none"}, "notes_on_the_results": {"notes": ["At Au the isomer shift comes out as +6.41 mm/s.", "By Löwdin's projections, Au's d orbitals hold 9.70 electrons. These counts move charge from anions to cations, so they compare only between sites with like neighbours, and to about 0.03 electron.", "The isomer shift is against a source in Pt, from the density at the nucleus by a straight line that is fitted to the measured shifts of 12 sites. It misses those by nearly a fifth of their range, so the shift isn't given as a value.", "The remaining notes are on the crystal's structure and ground state.", "The ground state's bands, in r²SCAN, touch or overlap only slightly, and that functional can close a real gap."]}, "run_times": {"this_property": ["r²SCAN single point with electric field gradients, 2 runs (4 atoms, 800 eV cutoff): 66 s (15×15×15 k-mesh) and 3.1 min (21×21×21 k-mesh) on 4 vCPUs.", "r²SCAN single point (4 atoms, 2,000 k-points): 18 s on 4 vCPUs (AMD EPYC).", "Together these used 18 vCPU-minutes."]}}